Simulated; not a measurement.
{"formula": "HfTiN", "space_group": "P3m1", "property": "optical response and colour of a metal", "method": {"name": "r²SCAN", "program": "dft", "known_error": "In our tests on 21 metals, its reflectance near 633 nm missed the measured one by 4 percentage points in the median, but by 19 to 28 in copper, TiN and AuAl₂, and in an earlier test by 38 in VN."}, "notes": ["The spectrum is that of independent particles, without local fields or spin–orbit coupling. The free electrons' damping isn't calculated, but taken as 0.1 eV. The transitions between bands are smeared by 0.1 eV, and their lifetimes, which would smooth peaks and dips, are left out.", "A reflectance is a flat surface's at normal incidence, and the colour is that of its mirror reflection in daylight. They and ε are means over polarisations. The film is free-standing and has that mean ε, and the sunlight is AM1.5G. The sphere is far smaller than the wavelength, and a value for a range is a mean over photon energy.", "These are the figures of the magnetic order that is given, and can change much with that order. The plasma energy and colour can be far off if the moments are false.", "The lowest plasmon is taken as the first energy at which ε₁ rises through zero with an ε₂ under 2, or under 5 if that zero is sharp. The strongest peak of energy loss can lie far higher. Over 8 eV ε₁ often grazes zero, so the plasmon can be many eV wide, and another zero could have counted. Its energy hasn't been tested against measurement."], "caution": "The crystal's structure or ground state is in some doubt; see the notes after the results.", "values": {"unscreened_plasma_energy_of_free_electrons_eV": 3.86, "least_unscreened_plasma_energy_over_polarisations_eV": 3.8, "polarisation_of_plasmon_and_onset": "none, as they are those of the mean ε", "lowest_plasmon_eV": 15.45, "interband_onset_eV": null, "reflectance_percent": {"450 nm": 43, "550 nm": 46, "633 nm": 47, "650 nm": 48}, "permittivity_at_633_nm": {"ε1": 3.5, "ε2": 17}, "interband_ε2": {"0.5 eV": 19, "0.75 eV": 23, "1 eV": 24, "1.25 eV": 21, "1.5 eV": 17, "2 eV": 16, "3 eV": 12, "5 eV": 7.0}, "colour_CIELAB": {"L*": 74, "a*": 0, "b*": 3, "C*": 3}, "sunlight_absorbed_by_an_opaque_piece_percent": 50, "daylight_through_a_10_nm_film_percent": 29, "width_of_hyperbolic_range_eV": 0.0, "absorption_of_a_small_sphere_in_water_um2_per_um3": {"400 to 700 nm": 16, "700 to 1350 nm": 6.0}, "mean_interband_ε2_from_800_to_2500_nm": 21}, "structure": {"cell": {"a": 3.122, "c": 4.969}, "sites": [["Hf", "1a", 0, 0, 0], ["Ti", "1b", "1/3", "2/3", 0.4912], ["N", "1c", "2/3", "1/3", 0.2644]], "relaxed_in": "r²SCAN", "starting_structure": "a calculated one from the Alexandria database"}, "ground_state": {"method": "r²SCAN", "program": "dft", "energy_above_hull_meV_per_atom": 65, "magnetic_order": "ferromagnetic", "kind_of_order_is_decided_in_this_method": false}, "notes_on_the_results": {"notes": ["The free electrons' plasma energy is 3.86 eV (3.8 across c and 4.0 along c). The mean ε₁ first rises through zero at 0.79 eV, but with an ε₂ of 26 that is too damped to count as a plasmon. The lowest zero that is sharp, or has little loss, is the plasmon at 15.45 eV. By axis, the lowest plasmons are: none under 8 eV (a zero at 0.76 eV is too damped) across c and 6.84 eV (a zero at 1.72 eV is too damped) along c.", "Up to 8 eV, the mean ε₂ of the transitions between bands has local peaks of 25 at 1.0 eV and 11 at 4.7 eV. It is already over 1 at 0.3 eV, the lowest energy that is looked at, so no onset is given. A clear window, in which it stays under 1 just above the plasmon, is looked for only where the plasmon lies under 5 eV.", "At 633 nm, depending on the polarisation, it reflects 49% across c and 44% along c, a contrast of 6 points by the unrounded values.", "The absorption of a small sphere of it in water has no strong, clear peak between 0.5 and 5 eV, but rises to 65 μm² per μm³ by 5 eV. The sphere's plasmon needs ε₁ near −3.5 and a small ε₂.", "From 0.76 eV to 1.72 eV, ε₁ is negative for one polarisation and positive for another, and that is the widest of several such stretches. But to count as hyperbolic it has to be larger in size than ε₂ in both, and no such range is 0.05 eV wide. Within that stretch it comes nearest at 1.36 eV, where ε is 7.5 + 18i across c and −7.1 + 20i along c.", "The remaining notes are on the crystal's structure and ground state.", "Another structure of this formula, one from OQMD in space group Cmmm, lies 46 meV per atom below the crystal.", "The magnetic order is undecided, since the lowest states are too close to rank with confidence. DFT often gives a metal weak moments that the real one lacks, so this one's may not be real."]}, "run_times": {"this_property": ["r²SCAN single point with independent-particle optics (3 atoms, 6,048 k-points, 46 bands, k·p interpolation between the k-points, spin-polarised): 2.4 min on 4 vCPUs (AMD EPYC)."]}}